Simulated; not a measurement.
{"formula": "Co7O2(AsO6)(AsO4)", "space_group": "Imma", "property": "electric field gradients and quadrupole couplings", "method": {"name": "r²SCAN+U (U = 2.3 eV on Co)", "program": "dft", "known_error": "In our tests on 74 crystals, none a known magnet or with a U, 83 quadrupole couplings lay typically 10% from the measured ones, but small ones can be far off, and in four salts with nearly degenerate d orbitals Fe's Mössbauer splittings were mostly 1.6 to 3 times too large."}, "notes": ["The gradients are for atoms at rest. Vzz is the tensor's principal value of largest size. A coupling is the size of eQVzz/h, for the isotope's tabulated quadrupole moment Q (Stone, IAEA, INDC(NDS)-0833, 2021). A site's number counts its element's sites in the structure's order.", "The gradients are those of the magnetic state, whose order, uneven filling of the orbitals or slight distortion can give a site a gradient or an asymmetry that the structure's symmetry forbids. Where it makes a site's atoms differ, the largest is given. An NQR line leaves out the hyperfine field of that order, which would split it.", "The remaining notes are on the crystal's structure and ground state.", "In our tests on oxides, the gap in r²SCAN with a U missed measured ones by 0.5 eV on average, and was about as often too wide as too narrow.", "r²SCAN+U can choose the wrong magnetic order, or give one to a crystal that really has none."], "caution": "The crystal's structure or ground state is in some doubt; see the notes after the results.", "structure": {"cell": {"a": 5.841, "b": 18.123, "c": 8.5}, "sites": [["Co", "4c", 0.25, 0.25, 0.25], ["Co", "8g", 0.25, 0.0888, 0.25], ["Co", "8h", 0, 0.0718, 0.6284], ["Co", "8h", 0, 0.1643, 0.9784], ["As", "4a", 0, 0, 0], ["As", "4e", 0, 0.25, 0.621], ["O", "8h", 0, 0.0084, 0.2167], ["O", "8h", 0, 0.1692, 0.2189], ["O", "8h", 0, 0.1726, 0.7331], ["O", "8i", 0.2412, 0.25, 0.5085], ["O", "16j", 0.2182, 0.074, 0.9958]], "relaxed_in": "r²SCAN+U (U = 2.3 eV on Co)", "starting_structure": "a calculated one from the Materials Project"}, "values": {"sites": {"Co1": {"Vzz_1e21_V_per_m2": -9.48, "asymmetry": 0.68, "isotope": "59Co", "quadrupole_coupling_size_MHz": 96.2, "highest_NQR_line_MHz": 19.6}, "Co2": {"Vzz_1e21_V_per_m2": -9.77, "asymmetry": 0.65, "isotope": "59Co", "quadrupole_coupling_size_MHz": 99.2, "highest_NQR_line_MHz": 20.3}, "Co3": {"Vzz_1e21_V_per_m2": 2.46, "asymmetry": 0.5, "isotope": "59Co", "quadrupole_coupling_size_MHz": 25.0, "highest_NQR_line_MHz": 5.21}, "Co4": {"Vzz_1e21_V_per_m2": -10.6, "asymmetry": 0.12, "isotope": "59Co", "quadrupole_coupling_size_MHz": 108, "highest_NQR_line_MHz": 23.1}, "As1": {"Vzz_1e21_V_per_m2": -0.44, "asymmetry": 0.44, "Vzz_axis": "at 45° to its shortest bond (to O)", "isotope": "75As", "quadrupole_coupling_size_MHz": 3.34, "highest_NQR_line_MHz": 1.73}, "As2": {"Vzz_1e21_V_per_m2": 1.83, "asymmetry": 0.16, "Vzz_axis": "along c", "isotope": "75As", "quadrupole_coupling_size_MHz": 13.8, "highest_NQR_line_MHz": 6.92}, "O1": {"Vzz_1e21_V_per_m2": 8.7, "asymmetry": 0.48, "isotope": "17O", "quadrupole_coupling_size_MHz": 5.38, "highest_NQR_line_MHz": 1.55}, "O2": {"Vzz_1e21_V_per_m2": -3.45, "asymmetry": 0.39, "isotope": "17O", "quadrupole_coupling_size_MHz": 2.14, "highest_NQR_line_MHz": 0.623}, "O3": {"Vzz_1e21_V_per_m2": 13.4, "asymmetry": 0.59, "isotope": "17O", "quadrupole_coupling_size_MHz": 8.3, "highest_NQR_line_MHz": 2.35}, "O4": {"Vzz_1e21_V_per_m2": 13.1, "asymmetry": 0.06, "isotope": "17O", "quadrupole_coupling_size_MHz": 8.12, "highest_NQR_line_MHz": 2.43}, "O5": {"Vzz_1e21_V_per_m2": 8.75, "asymmetry": 0.38, "isotope": "17O", "quadrupole_coupling_size_MHz": 5.41, "highest_NQR_line_MHz": 1.58}}}, "ground_state": {"method": "r²SCAN+U", "program": "dft", "energy_above_hull_meV_per_atom": 0, "magnetic_order": "antiferromagnetic"}, "notes_on_the_results": {"notes": ["By Löwdin's projections, As1's p orbital along the axis of Vzz holds 0.67 electrons, and the two across it 0.67 each on average; As2's p orbital along the axis of Vzz holds 0.66 electrons, and the two across it 0.67 each on average. These counts move charge from anions to cations, so they compare only between sites with like neighbours, and to about 0.03 electron. In our tests an imbalance of under 0.2 electron followed the gradient poorly.", "The remaining notes are on the crystal's structure and ground state.", "The electrons with a U may settle in several states, and this is the lowest that a search found in this cell."]}, "run_times": {"this_property": ["r²SCAN+U single point with electric field gradients (42 atoms, 96 k-points, spin-polarised): 6.6 min on 16 vCPUs (AMD EPYC).", "r²SCAN+U single point (42 atoms, 96 k-points, spin-polarised): 7.1 min on 16 vCPUs (AMD EPYC).", "Together these used 3.7 vCPU-hours."]}}